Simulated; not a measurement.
{"molecule": "ZrCl3(OEt)", "what": "How trichloro(ethoxo)zirconium ionises, takes up an electron and breaks into ions, in the gas", "formula": "C2H5Cl3OZr", "ligands": {"OEt": "ethoxo"}, "about": "Each species is calculated as one molecule in vacuum, in its lowest form found. Molecules are chosen to fill series, and some have never been made.", "series": ["The ions of MCl3(OEt), in the gas", "The ions of ZrCl3X, in the gas", "The ions of ZrClₙ(OEt), in the gas", "The ions of ZrCl₄₋ₙ(OEt)ₙ, in the gas", "Ions by the loss of Cl from MCl3(OEt), in the gas", "Ions by the loss of Cl from ZrCl3X, in the gas", "Ions by the loss of Cl from ZrClₙ(OEt), in the gas", "Ions by the loss of OEt from MCl3(OEt), in the gas", "Ions by the loss of X from ZrCl3X, in the gas", "Ions by the loss of OEt from ZrClₙ(OEt), in the gas"], "method": {"program": "PySCF 2.15.1, with density fitting. Our own code converges most of its orbitals, by direct minimisation, moves the atoms, and does some of its sums in a faster order.", "structures": "Relaxed in ωB97X-D3(BJ) and def2-TZVP (def2-SVP on C and H past 12 atoms), with core potentials beyond Kr, and with diffuse s and p functions for an anion. Differences of its forces gave the harmonic vibrations. Hirshfeld's charges and spins rest on spherical, spin-restricted Hartree–Fock atoms in their ground configurations, with fractional fillings.", "search": "A neutral's shapes, conformers and spins were searched with the learned potential OrbMol-v2, and then with DFT. Each ion was relaxed in its likely spins, first in def2-SVP, from the neutral's structure, from forms that the potential proposed and, with up to 8 atoms, from stretched and bent ones. It's the lowest form that any start reached, even if its bonds changed. Other isomers weren't searched for, and may lie lower.", "energies": "Differences of single points on those structures, with all electrons and scalar relativity (X2C), in x2c-TZVPPall with diffuse s, p and d functions (on H, x2c-TZVPall with a diffuse s). Each electronic state is the lowest found in ωB97X-D3(BJ), and the other methods start from it. Open shells are unrestricted, and so is a singlet where that was found to lower it. The main method is ωB97M-V, whose VV10 term is added after convergence, and B2GP-PLYP is a double hybrid. Each species has the spin that is lowest in ωB97M-V, unless all three other functionals put another lower. PBE0, and r²SCAN more so, tend to spread a hole or an extra electron too widely, which makes such ions too stable. An anion counts only if it holds its electron, in ωB97M-V and at its own structure, since the energy of one that doesn't depends on the basis.", "CCSD(T)": "On BHandHLYP's determinant of the same state, in x2c-QZVPPall with diffuse s to f functions (on H, x2c-TZVPPall with diffuse s and p). The empty orbitals are cut to the natural ones with fillings over about 10⁻⁴, and MP2 adds the rest. The valence is correlated, with the outer core of groups 1 to 12 and the filled d shell of groups 13 and 14. It isn't extrapolated to a complete basis.", "shared_terms": "Every method's value includes the same spin–orbit shift, from two-component X2C with Boettger's screening, in a split-valence basis, with 30% exact and 70% non-collinear Slater exchange, whose spin part is scaled where a transition metal's spin would otherwise change. In tests that scaling itself lowered a state by up to 0.14 eV (2% of an ionisation energy), and which states had it isn't recorded. The shift can also miss much of a degenerate level's lowering, which matters most in small radicals of heavy metals. Adiabatic values and thresholds are for 0 K, with the same unscaled zero-point energies. Vertical ones have none. An affinity is positive where the anion lies below the neutral.", "neutrals_whose_search_was_refined_in_PBE0-D3(BJ)_in_dft": ["ZrCl3(OEt)", "ZrCl2(OEt)", "ZrCl3", "OEt"]}, "checks_against_measurements": ["On 24 measured vertical ionisation energies of transition metals' compounds (d⁰ and d¹⁰ halides and oxides, metallocenes and two carbonyls), ωB97M-V is off by a mean of 0.22 eV (2.3%), which passes the limit of 5% that was set beforehand, as do its trends. It had no case like this one, so this counts as unchecked.", "On 23 measured adiabatic ionisation energies of transition metals' compounds (small oxides, carbonyls, Cp compounds and three monofluorides), ωB97M-V is off by a mean of 0.22 eV (2.9%), which passes the limit of 5% that was set beforehand, as do its trends. It had no case like this one, so this counts as unchecked.", "On 36 measured adiabatic electron affinities of transition metals' compounds (mostly oxides and carbonyls, with only two halides), ωB97M-V is off by a mean of 0.20 eV (9.8%), which passes the limit of 12% that was set beforehand, as do its trends. It had no case like this one, so this counts as unchecked.", "On 14 measured vertical detachment energies (two thirds of them of metal halides' closed-shell anions), ωB97M-V is off by a mean of 0.13 eV (2.7%), but that is too few to judge. It gave no value for 1 more. Its mean signed error is -2.0%, and its largest is 0.22 eV. Its differences between related molecules are 17% off, and 5 of the 5 that are clearly not zero have the right sign. The other methods' mean errors are PBE0-D3(BJ) 11.1% on 14, r²SCAN-D4 15.0% on 14, B2GP-PLYP-D3(BJ) 5.4% on 14, CCSD(T) 1.2% on 14.", "On 16 measured thresholds of dissociative ionisation (of halomethanes, three hydrides and three carbonyls), ωB97M-V is off by a mean of 0.25 eV (2.1%), which passes the limit of 3% that was set beforehand, as do its trends. It had no case like this one, so this counts as unchecked.", "Vertical affinities and the other thresholds have no check of their own."], "check_of_the_search": "120 of these molecules, of up to 25 atoms, were drawn at random and calculated again from other starts, with twice the search. Of 63 main-group ones, 59 kept their ionisation energies and adiabatic affinity within 0.05 eV (about 0.5% of an ionisation energy), and in 1 a value changed by over 0.2 eV or only one search found the ion. Of 57 with a transition metal, 54 kept their ionisation energies and adiabatic affinity within 0.05 eV (about 0.5% of an ionisation energy), and in none a value changed by over 0.2 eV or only one search found the ion.", "check_in_a_second_code": "Psi4 1.11 repeated ωB97M-V's single points for 56 small molecules drawn at random, from its own first guess and with no search for the electronic state. Of 99 adiabatic ionisation energies and affinities, 88 agree within 0.02 eV (about 0.2% of an ionisation energy, or 1% of an affinity), and 9 differ by over 0.1 eV. In 8 of those Psi4's total energies are the higher, as they would be if it stopped in a higher state. The median difference is 0.3 meV. ", "doubts": ["Some of these results are doubtful; see the notes after them."], "ionisation": {"vertical_ionisation_energy": {"eV": {"ωB97M-V": 11.17, "PBE0-D3(BJ)": 10.69, "r²SCAN-D4": 10.32, "B2GP-PLYP-D3(BJ)": 11.3, "CCSD(T)": 11.32}, "agreement": "They agree on its sign, and span 1.00 eV (9% of ωB97M-V's).", "of_which_eV": {"spin–orbit": -0.01}}, "adiabatic_ionisation_energy": {"eV": {"ωB97M-V": 10.28, "PBE0-D3(BJ)": 10.08, "r²SCAN-D4": 9.96, "B2GP-PLYP-D3(BJ)": 10.43, "CCSD(T)": 10.53}, "agreement": "They agree on its sign, and span 0.57 eV (6% of ωB97M-V's).", "of_which_eV": {"zero-point": -0.13, "spin–orbit": 0.0}}, "the_ion's_relaxation_from_the_neutral's_structure_in_ωB97M-V_eV": -0.77, "the_orbital_that_is_emptied_in_ωB97M-V": {"percent_on": {"O 2p": 48, "Cl 3p": 25, "H 1s": 15, "C 2p": 9}, "rms_radius_Å": 2.2, "without_that_electron_it_is_a": "doublet"}}, "attachment": {"vertical_electron_affinity": {"eV": {"ωB97M-V": 0.26, "PBE0-D3(BJ)": 0.27, "r²SCAN-D4": 0.25, "B2GP-PLYP-D3(BJ)": 0.08, "CCSD(T)": 0.12}, "agreement": "They agree on its sign, and span 0.19 eV (73% of ωB97M-V's).", "of_which_eV": {"spin–orbit": 0.01}}, "adiabatic_electron_affinity": {"eV": {"ωB97M-V": 1.03, "PBE0-D3(BJ)": 0.96, "r²SCAN-D4": 0.94, "B2GP-PLYP-D3(BJ)": 0.88, "CCSD(T)": 0.93}, "agreement": "They agree on its sign, and span 0.15 eV (15% of ωB97M-V's).", "of_which_eV": {"zero-point": 0.04, "spin–orbit": 0.0}}, "anion's_vertical_detachment_energy": {"eV": {"ωB97M-V": 1.93, "PBE0-D3(BJ)": 1.87, "r²SCAN-D4": 1.79, "B2GP-PLYP-D3(BJ)": 1.78, "CCSD(T)": 1.83}, "agreement": "They agree on its sign, and span 0.15 eV (8% of ωB97M-V's).", "of_which_eV": {"spin–orbit": 0.0}}, "the_ion's_relaxation_from_the_neutral's_structure_in_ωB97M-V_eV": -0.74, "the_extra_electron's_orbital_in_the_relaxed_anion_in_ωB97M-V": {"percent_on": {"Zr 4d": 69, "Zr 5s": 14, "Cl 3p": 9, "beyond the free atoms' filled and partly filled shells": 6}, "rms_radius_Å": 1.7, "without_that_electron_it_is_a": "singlet"}}, "breaking": {"a_threshold_is": "The least energy that an electron has to bring, for two parts at rest in their lowest forms. An ion can appear later than that, since no barrier or rate of breaking is calculated, and attachment happens only at the molecule's resonances, which aren't calculated either. A negative threshold means that the step gives out energy. To break a bond into neutrals or an ion pair, an electron usually has to excite the molecule first, which can take several eV more than the energy given. Only the breaks that are listed were calculated, and another, such as one within a ligand or the loss of H2 or HX, may need less.", "breaks": [{"parts": [{"species": "ZrCl2(OEt)", "name": "dichloro(ethoxo)zirconium", "spins": {"ZrCl2(OEt)": "doublet", "ZrCl2(OEt)⁺": "singlet", "ZrCl2(OEt)⁻": "singlet"}, "in_ωB97M-V_eV": {"adiabatic ionisation energy": 7.08, "adiabatic electron affinity": 0.94}}, {"species": "Cl", "name": "chlorine atom", "spins": {"Cl": "doublet", "Cl⁺": "triplet", "Cl⁻": "singlet"}, "in_ωB97M-V_eV": {"adiabatic ionisation energy": 12.99, "adiabatic electron affinity": 3.59}}], "thresholds": [{"bond dissociation energy at 0 K": "ZrCl3(OEt) → ZrCl2(OEt) + Cl", "eV": {"ωB97M-V": 4.98, "PBE0-D3(BJ)": 4.96, "r²SCAN-D4": 5.03, "B2GP-PLYP-D3(BJ)": 5.05, "CCSD(T)": 5.0}, "agreement": "They agree on its sign, and span 0.09 eV (2% of ωB97M-V's).", "of_which_eV": {"zero-point": -0.05, "spin–orbit": -0.04}}, {"dissociative ionisation": "e⁻ + ZrCl3(OEt) → ZrCl2(OEt)⁺ + Cl + 2 e⁻", "eV": {"ωB97M-V": 12.06, "PBE0-D3(BJ)": 11.99, "r²SCAN-D4": 12.02, "B2GP-PLYP-D3(BJ)": 12.06, "CCSD(T)": 12.08}, "agreement": "They agree on its sign, and span 0.09 eV (1% of ωB97M-V's).", "of_which_eV": {"zero-point": -0.03, "spin–orbit": -0.04}, "dissociation_energy_of_ZrCl3(OEt)⁺_into_these_in_ωB97M-V_eV": 1.78}, {"dissociative ionisation": "e⁻ + ZrCl3(OEt) → ZrCl2(OEt) + Cl⁺ + 2 e⁻", "eV": {"ωB97M-V": 17.97, "PBE0-D3(BJ)": 17.94, "r²SCAN-D4": 18.06, "B2GP-PLYP-D3(BJ)": 17.93, "CCSD(T)": 17.9}, "agreement": "They agree on its sign, and span 0.16 eV (1% of ωB97M-V's).", "of_which_eV": {"zero-point": -0.05, "spin–orbit": -0.01}, "dissociation_energy_of_ZrCl3(OEt)⁺_into_these_in_ωB97M-V_eV": 7.68}, {"dissociative attachment": "e⁻ + ZrCl3(OEt) → ZrCl2(OEt)⁻ + Cl", "eV": {"ωB97M-V": 4.04, "PBE0-D3(BJ)": 4.18, "r²SCAN-D4": 4.3, "B2GP-PLYP-D3(BJ)": 4.14, "CCSD(T)": 3.98}, "agreement": "They agree on its sign, and span 0.32 eV (8% of ωB97M-V's).", "of_which_eV": {"zero-point": -0.08, "spin–orbit": -0.04}, "dissociation_energy_of_ZrCl3(OEt)⁻_into_these_in_ωB97M-V_eV": 5.07}, {"dissociative attachment": "e⁻ + ZrCl3(OEt) → ZrCl2(OEt) + Cl⁻", "eV": {"ωB97M-V": 1.4, "PBE0-D3(BJ)": 1.44, "r²SCAN-D4": 1.46, "B2GP-PLYP-D3(BJ)": 1.54, "CCSD(T)": 1.47}, "agreement": "They agree on its sign, and span 0.14 eV (10% of ωB97M-V's).", "of_which_eV": {"zero-point": -0.05, "spin–orbit": 0.0}, "dissociation_energy_of_ZrCl3(OEt)⁻_into_these_in_ωB97M-V_eV": 2.43}, {"ion pair": "e⁻ + ZrCl3(OEt) → ZrCl2(OEt)⁺ + Cl⁻ + e⁻", "eV": {"ωB97M-V": 8.48, "PBE0-D3(BJ)": 8.47, "r²SCAN-D4": 8.45, "B2GP-PLYP-D3(BJ)": 8.55, "CCSD(T)": 8.55}, "agreement": "They agree on its sign, and span 0.10 eV (1% of ωB97M-V's).", "of_which_eV": {"zero-point": -0.03, "spin–orbit": 0.0}}]}, {"parts": [{"species": "ZrCl3", "name": "zirconium trichloride", "spins": {"ZrCl3": "doublet", "ZrCl3⁺": "singlet", "ZrCl3⁻": "singlet"}, "in_ωB97M-V_eV": {"adiabatic ionisation energy": 7.89, "adiabatic electron affinity": 1.42}}, {"species": "OEt", "name": "ethoxyl radical", "spins": {"OEt": "doublet", "OEt⁺": "singlet", "OEt⁻": "singlet"}, "in_ωB97M-V_eV": {"adiabatic ionisation energy, to OEt⁺ (rearranged)": 6.28, "adiabatic electron affinity": 1.55}, "notes": ["OEt⁺ has 1 stretched or broken C–H bond (1.89 Å) and 1 new O–H contact at a bonding distance (0.98 Å).", "In the search's def2-SVP, the lowest form with the neutral's bonds is a triplet 3.9 eV higher, which may not be a minimum."]}], "thresholds": [{"bond dissociation energy at 0 K": "ZrCl3(OEt) → ZrCl3 + OEt", "eV": {"ωB97M-V": 4.94, "PBE0-D3(BJ)": 4.83, "r²SCAN-D4": 4.83, "B2GP-PLYP-D3(BJ)": 5.14, "CCSD(T)": 5.14}, "agreement": "They agree on its sign, and span 0.31 eV (6% of ωB97M-V's).", "of_which_eV": {"zero-point": -0.18, "spin–orbit": 0.0}}, {"dissociative ionisation": "e⁻ + ZrCl3(OEt) → ZrCl3⁺ + OEt + 2 e⁻", "eV": {"ωB97M-V": 12.83, "PBE0-D3(BJ)": 12.64, "r²SCAN-D4": 12.6, "B2GP-PLYP-D3(BJ)": 12.96, "CCSD(T)": 13.03}, "agreement": "They agree on its sign, and span 0.43 eV (3% of ωB97M-V's).", "of_which_eV": {"zero-point": -0.16, "spin–orbit": 0.0}, "dissociation_energy_of_ZrCl3(OEt)⁺_into_these_in_ωB97M-V_eV": 2.54}, {"dissociative ionisation": "e⁻ + ZrCl3(OEt) → ZrCl3 + OEt⁺ (rearranged) + 2 e⁻", "eV": {"ωB97M-V": 11.22, "PBE0-D3(BJ)": 11.23, "r²SCAN-D4": 11.27, "B2GP-PLYP-D3(BJ)": 11.42, "CCSD(T)": 11.46}, "agreement": "They agree on its sign, and span 0.24 eV (2% of ωB97M-V's).", "of_which_eV": {"zero-point": -0.06, "spin–orbit": 0.0}, "dissociation_energy_of_ZrCl3(OEt)⁺_into_these_in_ωB97M-V_eV": 0.94}, {"dissociative attachment": "e⁻ + ZrCl3(OEt) → ZrCl3⁻ + OEt", "eV": {"ωB97M-V": 3.52, "PBE0-D3(BJ)": 3.54, "r²SCAN-D4": 3.54, "B2GP-PLYP-D3(BJ)": 3.84, "CCSD(T)": 3.69}, "agreement": "They agree on its sign, and span 0.32 eV (9% of ωB97M-V's).", "of_which_eV": {"zero-point": -0.2, "spin–orbit": 0.0}, "dissociation_energy_of_ZrCl3(OEt)⁻_into_these_in_ωB97M-V_eV": 4.55}, {"dissociative attachment": "e⁻ + ZrCl3(OEt) → ZrCl3 + OEt⁻", "eV": {"ωB97M-V": 3.39, "PBE0-D3(BJ)": 3.37, "r²SCAN-D4": 3.33, "B2GP-PLYP-D3(BJ)": 3.53, "CCSD(T)": 3.49}, "agreement": "They agree on its sign, and span 0.20 eV (6% of ωB97M-V's).", "of_which_eV": {"zero-point": -0.17, "spin–orbit": 0.0}, "dissociation_energy_of_ZrCl3(OEt)⁻_into_these_in_ωB97M-V_eV": 4.42}, {"ion pair": "e⁻ + ZrCl3(OEt) → ZrCl3⁻ + OEt⁺ (rearranged) + e⁻", "eV": {"ωB97M-V": 9.8, "PBE0-D3(BJ)": 9.94, "r²SCAN-D4": 9.98, "B2GP-PLYP-D3(BJ)": 10.12, "CCSD(T)": 10.01}, "agreement": "They agree on its sign, and span 0.32 eV (3% of ωB97M-V's).", "of_which_eV": {"zero-point": -0.08, "spin–orbit": 0.0}}]}], "notes": ["In ωB97M-V the lowest dissociative ionisation here is e⁻ + ZrCl3(OEt) → ZrCl3 + OEt⁺ (rearranged) + 2 e⁻, at 11.22 eV. It's the lowest in the other methods too.", "Of the thresholds given, the lowest whose ion keeps its own bonds is e⁻ + ZrCl3(OEt) → ZrCl2(OEt)⁺ + Cl + 2 e⁻, at 12.06 eV.", "In ωB97M-V the lowest dissociative attachment here is e⁻ + ZrCl3(OEt) → ZrCl2(OEt) + Cl⁻, at 1.40 eV. It's the lowest in the other methods too."]}, "structures": [{"species": "ZrCl3(OEt)", "spin": "singlet", "in_ωB97X-D3(BJ)": {"parts": [{"part": "Zr", "count": 1, "Hirshfeld_charge_e": 0.7}, {"part": "Cl", "count": 3, "distances_Å": {"Zr–Cl": 2.341}, "Hirshfeld_charge_e": -0.2}, {"part": "OEt", "count": 1, "distances_Å": {"Zr–O": 1.865}, "Hirshfeld_charge_e": -0.1}], "angles_degrees": {"Cl–Zr–Cl": [110, 111], "Cl–Zr–O": [108, 109]}, "zero_point_energy_eV": 2.029, "atoms_Å": "Zr 0.000 0.000 0.000; Cl 2.189 0.735 0.387; Cl -1.341 1.776 -0.722; Cl -0.036 -1.738 -1.568; C -2.731 -0.216 2.858; C -1.411 -0.960 2.792; O -0.714 -0.629 1.604; H -3.258 -0.472 3.780; H -2.564 0.863 2.840; H -3.365 -0.483 2.010; H -1.566 -2.043 2.796; H -0.769 -0.702 3.639"}}, {"species": "ZrCl3(OEt)⁺", "spin": "doublet", "⟨S²⟩_in_ωB97M-V": 0.76, "starts_relaxed": {"by the learned potential": 24, "by DFT": 3}, "in_ωB97X-D3(BJ)": {"parts": [{"part": "Zr", "count": 1, "Hirshfeld_charge_e": 0.79, "Hirshfeld_spin": 0.01}, {"part": "Cl", "count": 3, "distances_Å": {"Zr–Cl": 2.277}, "Hirshfeld_charge_e": -0.08, "Hirshfeld_spin": 0.0}, {"part": "OEt", "count": 1, "distances_Å": {"Zr–O": 2.127}, "Hirshfeld_charge_e": 0.44, "Hirshfeld_spin": 0.95}], "angles_degrees": {"Cl–Zr–Cl": [113, 114], "Cl–Zr–O": [103, 110]}, "zero_point_energy_eV": 1.902, "atoms_Å": "Zr 0.000 0.000 0.000; Cl 2.221 -0.088 -0.494; Cl -0.835 2.121 0.108; Cl -1.278 -1.377 -1.294; C -2.739 -0.639 2.314; C -1.354 -0.943 2.807; O -0.322 -0.732 1.971; H -3.468 -0.842 3.098; H -2.823 0.413 2.029; H -2.981 -1.263 1.448; H -1.204 -1.979 3.220; H -1.065 -0.431 3.769"}}, {"species": "ZrCl3(OEt)⁻", "spin": "doublet", "⟨S²⟩_in_ωB97M-V": 0.75, "starts_relaxed": {"by the learned potential": 24, "by DFT": 3}, "in_ωB97X-D3(BJ)": {"parts": [{"part": "Zr", "count": 1, "Hirshfeld_charge_e": 0.4, "Hirshfeld_spin": 0.84}, {"part": "Cl", "count": 3, "distances_Å": {"Zr–Cl": 2.456}, "Hirshfeld_charge_e": -0.37, "Hirshfeld_spin": 0.04}, {"part": "OEt", "count": 1, "distances_Å": {"Zr–O": 1.953}, "Hirshfeld_charge_e": -0.31, "Hirshfeld_spin": 0.04}], "angles_degrees": {"Cl–Zr–Cl": [96, 98, 136], "Cl–Zr–O": [97, 100, 137]}, "zero_point_energy_eV": 1.988, "atoms_Å": "Zr 0.000 0.000 0.000; Cl 2.129 1.222 -0.063; Cl -1.446 1.954 -0.335; Cl 0.679 -1.951 -1.314; C -2.909 -0.089 2.738; C -1.624 -0.902 2.651; O -1.097 -0.866 1.364; H -3.311 -0.104 3.758; H -2.718 0.946 2.444; H -3.660 -0.496 2.056; H -1.824 -1.948 2.932; H -0.890 -0.511 3.372"}}], "notes_on_the_results": {"doubts": ["The methods disagree on the spin of ZrCl3⁻: the triplet is lower in PBE0-D3(BJ), by up to 0.02 eV. The relaxed ZrCl3⁻ is taken as the singlet in every method.", "In the reference determinant of B2GP-PLYP-D3(BJ), ZrCl3⁻ is a mixture of spins (⟨S²⟩ is 0.62, against 0.00 for a pure singlet), which makes B2GP-PLYP-D3(BJ) less sure.", "OEt keeps 1 imaginary mode, of up to 64i cm⁻¹, which pushing the atoms that way didn't remove."]}, "run_times": ["ωB97X-D3(BJ) relaxations of a neutral species, with its vibrations, and its single points in four functionals and with spin–orbit coupling, and its ions at that structure, its Hartree–Fock orbitals and its dipole in small fields, in PySCF, 2 runs (11 to 12 atoms): 1,092 to 1,718 s each on 8 vCPUs (AMD EPYC).", "CCSD(T) in a quadruple-zeta basis, in PySCF, 6 runs (12 atoms): 715 to 15,178 s each on 32 vCPUs (AMD EPYC, Intel Xeon).", "search over the ions' shapes, conformers and spins, with the learned potential OrbMol-v2, 4 runs (4 to 12 atoms): 20 to 68 s each on 4 vCPUs (AMD EPYC, Intel Xeon).", "ωB97X-D3(BJ) relaxations of a cation, with its vibrations, and its single points in four functionals and with spin–orbit coupling, in PySCF, 2 runs (11 to 12 atoms): 753 to 2,341 s each on 8 vCPUs (AMD EPYC, Intel Xeon).", "ωB97X-D3(BJ) relaxations of an anion, with its vibrations, and its single points in four functionals and with spin–orbit coupling, in PySCF, 2 runs (11 to 12 atoms): 1,069 to 1,862 s each on 8 vCPUs (AMD EPYC).", "CCSD(T) in a quadruple-zeta basis, in PySCF, 12 runs (4 to 11 atoms): 79 to 5,578 s each on 16 vCPUs (AMD EPYC, Intel Xeon).", "ωB97X-D3(BJ) relaxations of a neutral species, with its vibrations, and its single points in four functionals and with spin–orbit coupling, and its ions at that structure, its Hartree–Fock orbitals and its dipole in small fields, in PySCF, 3 runs (1 to 8 atoms): 20 to 479 s each on 4 vCPUs (AMD EPYC).", "CCSD(T) in a quadruple-zeta basis, in PySCF, 6 runs (1 to 8 atoms): 6 to 244 s each on 4 vCPUs (AMD EPYC).", "ωB97X-D3(BJ) relaxations of a cation, with its vibrations, and its single points in four functionals and with spin–orbit coupling, in PySCF, 3 runs (1 to 8 atoms): 14 to 271 s each on 4 vCPUs (AMD EPYC).", "ωB97X-D3(BJ) relaxations of an anion, with its vibrations, and its single points in four functionals and with spin–orbit coupling, in PySCF, 3 runs (1 to 8 atoms): 13 to 1,141 s each on 4 vCPUs (AMD EPYC)."]}